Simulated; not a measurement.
{"formula": "K4Au6S5", "space_group": "P-62c", "property": "orbital make-up of the electronic states", "method": {"name": "r²SCAN+rVV10, with Löwdin's projections of the states", "program": "our DFT code", "known_error": "In our tests on 61 crystals, our DFT code and VASP agreed within 0.05 eV on a centre and 1 point on a share nine times in ten, but another choice of orbitals often changes a share by 10 to 60% of itself, and typically moves a centre by 0.1 eV, or by 0.3 for an early metal's d and 0.7 for a metal's p."}, "notes": ["Our DFT code projects the states on free atoms' orbitals, made orthogonal by Löwdin's method, and our own script averages over energy, so counts and shares are approximate.", "A shell's centre is the mean energy of the middle 80% of its filled states, over all its element's atoms, and its marks are the means around their 10% and 90% points. Its count includes its share of the bonds, so a formally empty shell has one too.", "Energies are from the valence-band top, and states are counted down to −12 eV, or −17 for K 3p and S 3p. A shell may have gaps between its marks, so its centre is a mean and needn't be a level. Weight in a distant band can pull a mark far out, and the centre too.", "The shares of the highest filled and the lowest empty state are means over any states that are degenerate with them. Those within 0.3 eV can differ, since a flatter band nearby can outweigh that state.", "These states are calculated without spin–orbit coupling, which would split Au 5d.", "The remaining notes are on the crystal's structure and ground state.", "The gap in r²SCAN+rVV10 is typically 20 to 30% too narrow, by our tests.", "With spin–orbit coupling a gap in r²SCAN+rVV10 is usually too narrow, so it needn't be nearer the real one than the gap without."], "caution": "Some of these results are doubtful; see the notes after them.", "structure": {"cell": {"a": 9.542, "c": 9.824}, "sites": [["K", "2a", 0, 0, 0], ["K", "6h", 0.0653, 0.4188, 0.25], ["Au", "12i", 0.1636, 0.717, 0.584], ["S", "4f", "1/3", "2/3", 0.0526], ["S", "6h", 0.2538, 0.2261, 0.25]], "relaxed_in": "r²SCAN+rVV10", "starting_structure": "a measured one from the Crystallography Open Database"}, "values": {"filled_shells": {"K 3p": {"electrons_per_atom": 6.0, "centre_eV": -13.31, "lower_mark_eV": -13.6, "upper_mark_eV": -13.0}, "Au 5d": {"electrons_per_atom": 9.6, "centre_eV": -3.09, "lower_mark_eV": -4.8, "upper_mark_eV": -1.4}, "S 3p": {"electrons_per_atom": 4.9, "centre_eV": -2.68, "lower_mark_eV": -5.7, "upper_mark_eV": -0.3}}, "shares_within_0.3_eV_of_the_valence_band_top_percent": {"S 3p": 61, "Au 5d": 28, "the rest": 11}, "shares_within_0.3_eV_of_the_conduction_band_bottom_percent": {"Au 5d": 8, "S 3p": 4, "the rest": 88}, "shares_of_the_highest_filled_state_percent": {"S 3p": 61, "Au 5d": 26, "the rest": 13}, "shares_of_the_lowest_empty_state_percent": {"Au 5d": 7, "S 3p": 2, "the rest": 91}}, "ground_state": {"method": "r²SCAN+rVV10", "program": "our DFT code", "energy_above_hull_meV_per_atom": 0, "magnetic_order": "none"}, "notes_on_the_results": {"notes": ["The highest energy at which K 3p holds most of the states is −12.97 eV, and the next band begins 0.45 eV above that.", "The rest of the states lies in shells that aren't named, such as most elements' outer s, or in no orbital, as between the atoms. At the conduction-band bottom it is so large that the named shells are a poor description. Most metals' empty p shells aren't projected on, so their neighbours' counts and shares take in part of that weight.", "The remaining notes are on the crystal's structure and ground state.", "Learned potentials relaxed some other structures of this formula and put them higher, and DFT didn't calculate them, so one may still be lower.", "The ground state's band edges weren't searched for again with spin–orbit coupling, so its gap with that may be too wide."]}, "run_times": {"this_property": ["Our DFT code, r²SCAN+rVV10 single point with density of states (30 atoms, 3×3×3 k-mesh, 294-point k-mesh for the density of states): 2.1 min on 16 vCPUs (Intel Xeon)."]}}